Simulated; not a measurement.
{"formula": "Pd2TeSe3", "space_group": "C2/m", "property": "relaxed structure and formation energy", "method": {"name": "r²SCAN+rVV10", "program": "dft", "known_error": "On layered crystals in our tests, it missed measured formation enthalpies by 0.08 eV per atom and volumes by 1.9% on average. Its competing phases and elements may have used any of our builds. Put on one zero, their energies agreed within 0.13 meV per atom in nine of ten, but about one magnetic run in fifty ended in another state."}, "notes": ["A learned potential took the relaxation's first steps, and DFT finished it. No distortion of lower symmetry was looked for, except any that an order of spins or orbitals brings, so the crystal may be unstable against one.", "The values with spin–orbit coupling rest on a further run, with no atom moved. All the others leave it out.", "The hull is built from a list of measured and predicted phases of these elements, in the same method. Most of those were relaxed by a learned potential and then loosely by DFT, which in a few left the potential's cell as it was.", "In our tests the cohesive energies of 22 transition metals missed by 0.4 eV per atom on average, and a compound carries its elements' errors in proportion.", "The states at the Fermi level are averaged over about 0.1 eV.", "A label such as Pd1 counts that element's sites, in the structure's order.", "The formation energy is relative to fcc Pd (ferromagnetic in r²SCAN+rVV10, unlike the real metal; the moments lower that metal by about 10 meV per Pd atom), trigonal Te and trigonal Se.", "Our list of phases has no other structure of this formula, so none was compared."], "structure": {"cell": {"a": 11.953, "b": 3.834, "c": 11.902, "beta": 112.47}, "sites": [["Pd", "4i", 0.1246, 0, 0.3771], ["Pd", "4i", 0.3702, 0, 0.1203], ["Te", "4i", 0.1154, 0, 0.7214], ["Se", "4i", 0.1416, 0, 0.0251], ["Se", "4i", 0.3554, 0, 0.4757], ["Se", "4i", 0.3994, 0, 0.7721]], "relaxed_in": "r²SCAN+rVV10", "before_relaxation": {"source": "a calculated one from the Alexandria database", "space_group": "C2/m", "cell": {"a": 11.978, "b": 3.886, "c": 12.039, "beta": 111.9}, "sites": [["Pd", "4i", 0.125, 0, 0.3771], ["Pd", "4i", 0.3706, 0, 0.1202], ["Te", "4i", 0.1161, 0, 0.7227], ["Se", "4i", 0.1404, 0, 0.0237], ["Se", "4i", 0.3567, 0, 0.4771], ["Se", "4i", 0.3979, 0, 0.7705]]}}, "values": {"formation_energy_eV_per_atom": -0.324, "energy_above_hull_meV_per_atom": 8, "cohesive_energy_eV_per_atom": 3.57, "band_gap_eV": 0.0, "states_at_fermi_level_per_eV_per_atom": 0.4, "unenhanced_sommerfeld_coefficient_mJ_per_K2_per_mol_of_atoms": 0.94, "density_g_per_cm3": 7.61, "volume_Å3_per_atom": 21.0, "magnetic_order": "none", "formation_energy_with_spin_orbit_eV_per_atom": -0.321, "band_gap_with_spin_orbit_eV": 0.0, "states_at_fermi_level_with_spin_orbit_per_eV_per_atom": 0.4, "dimensions_of_bonding": 2, "is_polar": false, "nearest_neighbours_Å": {"Pd–Se": 2.53, "Pd–Te": 2.65}, "neighbours": {"Pd1": "5 Se at 2.55 Å and 1 Te at 2.65 Å [PdSe₅Te octahedron, angles 82 to 98°]", "Pd2": "4 Se (1 at 2.53 and 3 at 2.55 Å) and 2 Te at 2.65 Å [PdSe₄Te₂ octahedron, angles 83 to 97°]", "Te": "3 Pd at 2.65 Å and 3 Se (2 at 3.15 and 1 at 3.21 Å)", "Se1": "3 Pd (1 at 2.53 and 2 at 2.55 Å)", "Se2": "3 Pd at 2.55 Å and 2 Te at 3.15 Å", "Se3": "3 Pd at 2.55 Å"}, "shortest_distances_of_other_pairs_Å": {"Pd–Pd": 3.72}, "lowest_mixture_of_other_formulas": [{"formula": "PdSe2", "space_group": "P-3m1", "share_of_atoms": 0.5, "formation_energy_eV_per_atom": -0.323, "structure_is_by_analogy": true}, {"formula": "PdTeSe", "space_group": "P3m1", "share_of_atoms": 0.5, "formation_energy_eV_per_atom": -0.34, "structure_is_from": "the Materials Project"}], "energy_above_that_mixture_meV_per_atom": 8}, "notes_on_the_results": {"notes": ["Through its 1 Te and 5 Se, Pd1 shares edges with 6 Pd. Through its 2 Te and 4 Se, Pd2 shares edges with 6 Pd.", "The strongest bonds, judged by their lengths, form layers, and the shortest contact between those is Te–Se at 3.15 Å.", "The PdSe₂ in the mixture lies 9 meV per atom below a measured form, which is in space group Pbca (COD 1539273).", "The relaxed crystal is itself among the listed phases, one from Alexandria.", "No lower state came from starting with parallel spins."]}, "run_times": {"relaxation_and_ground_state": ["The learned potential PET-MAD, first guess at the structure, which DFT may not use (12 atoms): 11 s on 4 vCPUs (AMD EPYC).", "r²SCAN+rVV10 single point (12 atoms, 36 k-points, spin-polarised): 20 s on 4 vCPUs (AMD EPYC).", "r²SCAN+rVV10 single point, 3 runs (12 atoms, 144 k-points, light settings): from 8 s to 13 s (spin-polarised) on 16 vCPUs (AMD EPYC), summing to 34 s.", "r²SCAN+rVV10 relaxation, 2 runs (12 atoms): 32 s (180 k-points, 7 steps) and 38 s (432 k-points, 5 steps) on 16 vCPUs (AMD EPYC).", "r²SCAN+rVV10 single point with band energies (12 atoms, 180 k-points, bands at 277 k-points): 25 s on 16 vCPUs (AMD EPYC).", "r²SCAN+rVV10 single point with density of states (12 atoms, 108 k-points, 864-point k-mesh for the density of states): 25 s on 16 vCPUs (AMD EPYC).", "r²SCAN+rVV10+SOC single point with density of states (12 atoms, 108 k-points, 864-point k-mesh for the density of states): 68 s on 16 vCPUs (AMD EPYC).", "Together these used 61 vCPU-minutes."]}}